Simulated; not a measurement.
{"formula": "Mn2CoGaC", "space_group": "P4/mmm", "property": "magnetocrystalline anisotropy and orbital moments", "method": {"name": "r²SCAN with spin–orbit coupling, in the projected form, by second variation, summed by tetrahedra, without the spins' canting", "program": "dft", "known_error": "On 20 ferromagnetic metals in our tests, given their measured structures and orders, it had the measured easy direction for 16 and the anisotropy constant within a factor of two for 10, but another order can reverse its sign. r²SCAN has no unique form for spins that can tilt. On 60 random magnets with small cells, in the DFT code but with smearing, older PAW data and coarser k-meshes, the spin–orbit part in its multicollinear form, which we trust less, differed from the projected form's by a median of 21%, and had the other sign for 6."}, "notes": ["The anisotropy is for 0 K, and includes the dipolar energy. We haven't tested the orbital moments against measurements.", "The remaining notes are on the crystal's structure and ground state.", "r²SCAN puts the magnetic metals Cr, Fe and Co too low in energy beside many of their compounds, so one that has been made can seem unstable, most of all where that element is among its competing phases.", "r²SCAN can give a metal moments that are too large, or that the real one lacks, and can choose the wrong order."], "caution": "The crystal's structure or ground state is in some doubt; see the notes after the results.", "structure": {"cell": {"a": 3.96, "c": 3.76}, "sites": [["Mn", "2e", 0, 0.5, 0.5], ["Co", "1a", 0, 0, 0], ["Ga", "1c", 0.5, 0.5, 0], ["C", "1b", 0, 0, 0.5]], "relaxed_in": "r²SCAN", "starting_structure": "a calculated one from the Alexandria database"}, "values": {"anisotropy_constant_MJ_per_m3": -0.47, "anisotropy_energy_meV_per_magnetic_atom": -0.058, "easy_plane_at_right_angles_to": "c", "direction_is_clear_of_the_k_point_error": true, "field_that_turns_it_out_of_the_plane_T": 0.8, "spin_magnetisation_T": 1.48, "orbital_moments_μB": {"spins along c": {"Mn": 0.012, "Co": 0.074, "Ga": -0.002}, "spins along a": {"Mn": 0.014, "Co": 0.044, "Ga": -0.002}}}, "ground_state": {"method": "r²SCAN", "program": "dft", "energy_above_hull_meV_per_atom": 138, "magnetic_order": "ferromagnetic", "kind_of_order_is_decided_in_this_method": false}, "notes_on_the_results": {"notes": ["Spin–orbit coupling is added to the collinear state by second variation. In r²SCAN the spin moments within atomic spheres are Mn 2.94, Co 1.18, Ga −0.18, C −0.17 μB. The magnetic atoms are taken to be those of Mn and Co.", "The spins lie in the plane at right angles to c. Along c they cost 0.058 meV per magnetic atom more, so K = −0.47 MJ/m³, to within about 0.03 from the k-points and how they are summed.", "In meV per magnetic atom, the energy along a less that along c is made of −0.0294 from spin–orbit coupling in second variation with smearing, −0.0045 from removing the smearing and −0.0237 from the dipolar fields between the atoms (without a sample's shape). Half the change in each element's spin–orbit energy is Mn +0.0333, Co −0.0650, Ga +0.0033, C −0.0005. That splits what two elements cause together equally between them, and would add up to the first part if second order were exact.", "Orbital moments are means over a site's atoms, projected on orthogonalised (Löwdin) atomic orbitals, in second variation, and positive where parallel to the atom's spin.", "As a magnet it has no easy axis, and so no magnetic hardness.", "The dipolar part is summed over the spin density of the run without spin–orbit coupling. It leaves out each atom's field on itself, taking an atom to be all the points that lie nearest to it. With touching spheres as the atoms, it would be −0.0179 meV per magnetic atom, in place of −0.0237.", "In its projected form, r²SCAN sees the spin density only along the direction that is being tested, so a tilt of the spins away from that direction has no exchange field. Symmetry lets the spins cant when they lie along some of these directions. The projected form leaves out the energy of that canting, which can exceed the whole anisotropy, and reverse its sign.", "The finest k-mesh has 5,488 points. The directions' energies are summed on it by tetrahedra, which have no smearing but converge more slowly with the k-mesh. The density, the spin and orbital moments and the elements' shares have a Gaussian smearing of 0.1 eV. The PAW data and the cutoff, of 561 eV, are the defaults of the DFT code.", "The remaining notes are on the crystal's structure and ground state.", "The magnetic order is undecided, since the lowest states are too close to rank with confidence."]}, "run_times": {"this_property": ["r²SCAN single point (5 atoms, 686 k-points, spin-polarised): 17 s on 4 vCPUs (Intel Xeon).", "NumPy and SciPy, dipolar sum over the spin density: 3 s on 4 vCPUs (Intel Xeon).", "r²SCAN single point with force-theorem magnetic anisotropy, continued from the converged state (5 atoms, 686 k-points, 5,488-point k-mesh for the non-self-consistent bands, spin-polarised): 1.8 min on 4 vCPUs (Intel Xeon).", "Together these used 8.6 vCPU-minutes."]}}